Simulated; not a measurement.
{"material": "amorphous Si₀.₈Hf₀.₂O₁.₄₅N₀.₃₆ on GaN", "family": "amorphous insulators on GaN and silicon carbide", "design": {"channel": "GaN", "host": "Si", "guest": "Hf", "share": 0.2, "nitrogen": 0.2}, "what": "one cell of amorphous Si₀.₈Hf₀.₂O₁.₄₅N₀.₃₆", "formula": "Hf8N14O59Si32", "method": "Quenched from the melt with the learned potential PET-MAD, which also gave the vibrations, and relaxed with its cell in r²SCAN (our DFT code). The gap with vibrations is from one snapshot, so its difference from the gap at rest is noisy. A gap is at Γ. It passes over one filled level for every 20 anions, and up to as many empty ones that are spread over fewer than ten atoms. The optical permittivity is from r²SCAN in VASP.", "check_against_measurements": {"summary": "Barriers for holes were compared with 18 photoemission values from three groups, mostly of simple oxides on GaN. A change of insulator within one group's values was 0.63 eV off, against 1.03 eV for predicting no change, but among the metal oxides alone it was hardly better than predicting no change. Barriers for electrons failed the same check (1.6 eV off, no better than no change), and oxynitrides, the interface's own dipole and the other properties are unchecked.", "properties": {"barrier for holes": {"bar": "missed, with an error in a change of 0.63 eV, where 0.5 was allowed and predicting no change gives 1.03", "least_change_taken_as_resolved": "0.65 eV"}}, "failed": {"barrier for electrons": "an error in a change of 1.63 eV, against a bar of 0.50 and 1.60 for predicting no change"}}, "known_limit": "Against 12 measured cases on GaN and SiC, ten of this method's conduction edges were within about 0.8 eV, as often high as low. MgO's was about 3 eV too low, and that of an oxide of Al and Ti 1.5 eV too high. So a change in the barrier for electrons between insulators was no better than predicting none.", "caveats": ["By our own rule, a cell is partly crystallised if its cations' strongest Bragg peak is over half a perfect crystal's. Glassy ones have 0.15 to 0.4 of it, and some lie between.", "The hybrid's gaps of these glasses can miss those of real films by about 2 eV either way. Silica's is 9.9 eV against a measured 8.9 (Afanas'ev and Stesmans, 2000), and MgO's barriers on GaN are 2.3 eV for holes and 0.1 for electrons, against a measured 1.2 and 2.8 (Supardan and colleagues, 2019)."], "quench_ps": 13.8, "partly_crystallised": false, "density_g_cm3": 3.567, "optical_permittivity_zz": 2.686, "gap_ev": {"r2scan": 4.268, "hse06": 5.235, "dielectric_dependent_pbe0": 7.094, "dielectric_dependent_pbe0_with_vibrations": 6.729}, "cations": {"Hf": {"anions_around": 5.75, "median_bond_angstrom": 2.102}, "Si": {"anions_around": 3.969, "median_bond_angstrom": 1.639}}, "largest_force_left_ev_angstrom": 0.04, "structure_from_learned_potential": {"lattice_angstrom": [[11.739, 0.0, 0.0], [0.0, 11.739, 0.0], [0.0, 0.0, 11.739]], "sites_fractional": [["O", 0.5528, 0.7491, 0.158], ["Hf", 0.1133, 0.1475, 0.4245], ["Si", 0.3879, 0.8258, 0.6723], ["O", 0.792, 0.5089, 0.5812], ["O", 0.5658, 0.1157, 0.0365], ["O", 0.3237, 0.7154, 0.6129], ["Si", 0.9069, 0.1159, 0.6264], ["Si", 0.8832, 0.9659, 0.0391], ["O", 0.2358, 0.2075, 0.2846], ["Si", 0.2888, 0.5962, 0.11], ["O", 0.4189, 0.858, 0.3064], ["O", 0.1853, 0.5449, 0.1926], ["Si", 0.5704, 0.9599, 0.5733], ["Si", 0.8818, 0.4706, 0.8552], ["Si", 0.2827, 0.5851, 0.6107], ["O", 0.8391, 0.5717, 0.9362], ["N", 0.0307, 0.8196, 0.2119], ["N", 0.536, 0.3451, 0.06], ["O", 0.3746, 0.804, 0.8128], ["O", 0.3596, 0.2877, 0.474], ["O", 0.9513, 0.4905, 0.2192], ["O", 0.9694, 0.4511, 0.4627], ["Si", 0.8207, 0.5388, 0.2279], ["N", 0.1683, 0.3812, 0.8644], ["O", 0.9475, 0.1345, 0.7578], ["N", 0.5593, 0.0771, 0.6549], ["N", 0.3361, 0.1828, 0.0663], ["O", 0.2305, 0.0086, 0.1813], ["Si", 0.1116, 0.452, 0.7439], ["Si", 0.2798, 0.0364, 0.7269], ["O", 0.9034, 0.9814, 0.5875], ["O", 0.5857, 0.5427, 0.9449], ["O", 0.4418, 0.9003, 0.0137], ["Si", 0.6296, 0.3101, 0.4046], ["Si", 0.2859, 0.3158, 0.3653], ["O", 0.2342, 0.5856, 0.9789], ["O", 0.6022, 0.9644, 0.2393], ["Si", 0.0984, 0.4376, 0.5049], ["Si", 0.6666, 0.3412, 0.1314], ["O", 0.4554, 0.6287, 0.3166], ["Hf", 0.1956, 0.8544, 0.1373], ["Hf", 0.5938, 0.8977, 0.078], ["Si", 0.8327, 0.8955, 0.5053], ["O", 0.8707, 0.9031, 0.3724], ["O", 0.4386, 0.2353, 0.8851], ["O", 0.7752, 0.1596, 0.6266], ["O", 0.7757, 0.4215, 0.783], ["Hf", 0.2769, 0.1912, 0.8871], ["O", 0.3902, 0.5082, 0.5734], ["O", 0.496, 0.9972, 0.4561], ["Si", 0.0624, 0.3359, 0.9579], ["Hf", 0.6692, 0.7319, 0.6075], ["N", 0.2254, 0.5441, 0.7403], ["N", 0.4151, 0.5326, 0.1042], ["O", 0.9905, 0.1766, 0.5365], ["Hf", 0.7045, 0.63, 0.0168], ["Si", 0.8306, 0.4562, 0.4617], ["O", 0.9104, 0.0052, 0.1688], ["Si", 0.0362, 0.0966, 0.8554], ["Si", 0.9478, 0.739, 0.1244], ["N", 0.5308, 0.8363, 0.636], ["Si", 0.708, 0.4975, 0.6914], ["O", 0.99, 0.5099, 0.7756], ["O", 0.6785, 0.7898, 0.9822], ["O", 0.352, 0.0206, 0.8565], ["O", 0.3264, 0.169, 0.702], ["O", 0.7666, 0.3359, 0.4355], ["O", 0.8294, 0.6703, 0.1695], ["N", 0.1602, 0.069, 0.7985], ["O", 0.8291, 0.7673, 0.5512], ["O", 0.5694, 0.2072, 0.4671], ["Si", 0.2659, 0.5014, 0.8742], ["Si", 0.4698, 0.2182, 0.0181], ["N", 0.7121, 0.4807, 0.1499], ["O", 0.393, 0.454, 0.8886], ["O", 0.1783, 0.5505, 0.5188], ["O", 0.7959, 0.5466, 0.3621], ["O", 0.1536, 0.3435, 0.4145], ["Si", 0.4903, 0.9764, 0.3162], ["O", 0.7446, 0.245, 0.0667], ["Si", 0.9661, 0.9356, 0.2769], ["Hf", 0.4923, 0.4764, 0.2612], ["O", 0.0834, 0.3963, 0.0773], ["Si", 0.4817, 0.4694, 0.9959], ["N", 0.3102, 0.7295, 0.1633], ["Si", 0.6955, 0.1417, 0.983], ["O", 0.249, 0.0997, 0.4889], ["O", 0.0539, 0.0196, 0.3391], ["N", 0.7001, 0.1599, 0.8466], ["O", 0.579, 0.6264, 0.5243], ["Si", 0.6715, 0.1365, 0.7157], ["O", 0.626, 0.3005, 0.2603], ["O", 0.5892, 0.4411, 0.6507], ["Si", 0.0617, 0.5173, 0.1407], ["O", 0.2232, 0.8684, 0.9736], ["O", 0.082, 0.1986, 0.9506], ["O", 0.9671, 0.0146, 0.9429], ["N", 0.5553, 0.4321, 0.4198], ["Si", 0.4376, 0.739, 0.2358], ["O", 0.896, 0.8276, 0.0308], ["N", 0.3277, 0.9482, 0.6321], ["Hf", 0.4135, 0.1439, 0.5462], ["O", 0.6929, 0.6277, 0.736], ["O", 0.0989, 0.3773, 0.6299], ["Si", 0.3471, 0.8928, 0.915], ["O", 0.3457, 0.4013, 0.2823], ["O", 0.9332, 0.3607, 0.9216], ["O", 0.4181, 0.0863, 0.2701], ["Si", 0.5239, 0.5005, 0.5398], ["O", 0.6955, 0.9254, 0.5198], ["O", 0.0259, 0.6359, 0.0734], ["Si", 0.3077, 0.1214, 0.1935], ["O", 0.7514, 0.0131, 0.0215]]}, "structure_after_r2scan": {"lattice_angstrom": [[11.592, -0.149, 0.205], [-0.149, 11.888, -0.241], [0.205, -0.241, 11.723]], "sites_fractional": [["O", 0.5602, 0.7516, 0.1411], ["Hf", 0.1312, 0.1405, 0.4268], ["Si", 0.3825, 0.8231, 0.6711], ["O", 0.7961, 0.5062, 0.5831], ["O", 0.5715, 0.1124, 0.034], ["O", 0.3219, 0.7088, 0.6138], ["Si", 0.9172, 0.1066, 0.6299], ["Si", 0.8867, 0.9616, 0.0425], ["O", 0.2483, 0.2127, 0.2874], ["Si", 0.2855, 0.5884, 0.1144], ["O", 0.418, 0.8673, 0.2872], ["O", 0.1732, 0.5492, 0.1973], ["Si", 0.571, 0.9585, 0.5675], ["Si", 0.872, 0.4813, 0.8655], ["Si", 0.2822, 0.5796, 0.6141], ["O", 0.8233, 0.5789, 0.9501], ["N", 0.0346, 0.821, 0.2054], ["N", 0.5414, 0.3408, 0.0483], ["O", 0.3753, 0.8024, 0.8119], ["O", 0.3564, 0.2857, 0.4815], ["O", 0.9331, 0.4907, 0.2103], ["O", 0.9709, 0.4552, 0.4505], ["Si", 0.8069, 0.5468, 0.2305], ["N", 0.1563, 0.3787, 0.8615], ["O", 0.9475, 0.1201, 0.7637], ["N", 0.5636, 0.0785, 0.6484], ["N", 0.3407, 0.1832, 0.0645], ["O", 0.2371, 0.0117, 0.1833], ["Si", 0.1022, 0.4561, 0.7495], ["Si", 0.2819, 0.0328, 0.7298], ["O", 0.9101, 0.9744, 0.5858], ["O", 0.5742, 0.5488, 0.9485], ["O", 0.4383, 0.9046, 0.0143], ["Si", 0.6305, 0.3114, 0.3948], ["Si", 0.2901, 0.3229, 0.3742], ["O", 0.2364, 0.5775, 0.9824], ["O", 0.6112, 0.9654, 0.2303], ["Si", 0.0918, 0.4365, 0.5072], ["Si", 0.6636, 0.3433, 0.1292], ["O", 0.4707, 0.6469, 0.3129], ["Hf", 0.2067, 0.8545, 0.1421], ["Hf", 0.5958, 0.9095, 0.0646], ["Si", 0.8364, 0.8894, 0.5033], ["O", 0.8731, 0.8957, 0.3694], ["O", 0.4489, 0.2208, 0.8777], ["O", 0.7869, 0.1546, 0.6246], ["O", 0.7691, 0.432, 0.7869], ["Hf", 0.2814, 0.1972, 0.8872], ["O", 0.3902, 0.5037, 0.5741], ["O", 0.5018, 0.9951, 0.4495], ["Si", 0.0475, 0.3375, 0.9577], ["Hf", 0.6674, 0.7349, 0.6126], ["N", 0.2272, 0.5373, 0.7445], ["N", 0.4083, 0.5175, 0.1127], ["O", 0.0124, 0.1667, 0.549], ["Hf", 0.6842, 0.6498, 0.0229], ["Si", 0.8305, 0.4614, 0.4563], ["O", 0.9121, 0.0029, 0.1725], ["Si", 0.0348, 0.0949, 0.8622], ["Si", 0.9449, 0.7379, 0.1231], ["N", 0.5266, 0.8387, 0.6303], ["Si", 0.7071, 0.5028, 0.6935], ["O", 0.987, 0.5231, 0.7917], ["O", 0.6738, 0.7994, 0.9618], ["O", 0.3528, 0.0177, 0.8559], ["O", 0.3309, 0.1631, 0.6999], ["O", 0.7687, 0.3406, 0.422], ["O", 0.8214, 0.6756, 0.1755], ["N", 0.1653, 0.0786, 0.8081], ["O", 0.8291, 0.7645, 0.5491], ["O", 0.571, 0.2097, 0.4599], ["Si", 0.2632, 0.4914, 0.8753], ["Si", 0.4771, 0.2122, 0.0106], ["N", 0.6906, 0.4866, 0.1624], ["O", 0.385, 0.4329, 0.8949], ["O", 0.1777, 0.5457, 0.524], ["O", 0.793, 0.5557, 0.3678], ["O", 0.1532, 0.3374, 0.4243], ["Si", 0.4962, 0.9819, 0.3082], ["O", 0.7496, 0.2502, 0.0636], ["Si", 0.9697, 0.9352, 0.2751], ["Hf", 0.4982, 0.4918, 0.2673], ["O", 0.079, 0.3979, 0.0767], ["Si", 0.4782, 0.4609, 0.9981], ["N", 0.3144, 0.7232, 0.1593], ["Si", 0.7056, 0.1419, 0.9819], ["O", 0.2677, 0.0825, 0.4757], ["O", 0.0571, 0.0207, 0.339], ["N", 0.708, 0.1509, 0.8447], ["O", 0.5819, 0.6238, 0.5293], ["Si", 0.6779, 0.1322, 0.7133], ["O", 0.6241, 0.2922, 0.2531], ["O", 0.5877, 0.4427, 0.6516], ["Si", 0.0518, 0.5189, 0.1396], ["O", 0.2214, 0.8663, 0.9776], ["O", 0.0594, 0.2024, 0.9573], ["O", 0.9752, 0.0026, 0.9448], ["N", 0.5584, 0.4324, 0.4172], ["Si", 0.4424, 0.7436, 0.225], ["O", 0.8881, 0.8238, 0.036], ["N", 0.3151, 0.9368, 0.6343], ["Hf", 0.4198, 0.1458, 0.5414], ["O", 0.6896, 0.6328, 0.7372], ["O", 0.0745, 0.3856, 0.6334], ["Si", 0.3459, 0.8938, 0.9138], ["O", 0.3449, 0.4209, 0.3049], ["O", 0.9198, 0.3716, 0.9265], ["O", 0.4294, 0.0909, 0.2647], ["Si", 0.5265, 0.498, 0.5423], ["O", 0.6994, 0.9216, 0.5187], ["O", 0.0203, 0.6327, 0.0711], ["Si", 0.3168, 0.1241, 0.193], ["O", 0.7587, 0.0166, 0.0216]]}, "run_times": ["r²SCAN and HSE06 on the channel's crystal in our DFT code (4 atoms): 11 s on 16 vCPUs (Intel Xeon).", "melt, quench and vibrations of the glass with PET-MAD, 6 runs (113 atoms): 1,126 to 2,571 s each on 4 vCPUs (AMD EPYC, Intel Xeon).", "r²SCAN relaxation of the glass in our DFT code, 6 runs (113 atoms): 165 to 603 s each on 16 vCPUs (AMD EPYC, Intel Xeon).", "levels of the glass in our DFT code, once with HSE06 and twice with dielectric-dependent PBE0, 6 runs (113 atoms): 257 to 1,004 s each on 16 vCPUs (AMD EPYC, Intel Xeon).", "melt and quench of the insulator on the channel with PET-MAD, 10 runs (303 atoms): 689 to 1,974 s each on 16 vCPUs (AMD EPYC, Intel Xeon).", "r²SCAN relaxation of the stack in our DFT code, 10 runs (393 atoms): 379 to 1,707 s each on 16 vCPUs (AMD EPYC, Intel Xeon)."]}